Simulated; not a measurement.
{"formula": "Ti2Ir3Sn2", "space_group": "R3m", "property": "Mössbauer parameters", "of": {"nucleus": "119Sn"}, "method": {"name": "r²SCAN", "program": "dft", "known_error": "In our tests its isomer shifts missed 27 measured ones by 0.12 mm/s on average, and its splittings were typically a quarter off, and too large for tin(II)."}, "notes": ["The parameters are for atoms at rest. Velocities are for the γ ray of 23.87 keV. The splitting has the sign of eQVzz, for the excited level's tabulated quadrupole moment Q of −132 mb (Stone, IAEA, INDC(NDS)-0833, 2021). A site's number counts its element's sites in the structure's order.", "The hyperfine field rests on the calculated magnetic order, leaves out its orbital and dipolar parts, and isn't given as a value. At Sb in Pd₂MnSb it was 15% too large (Phys. Rev. C 13, OSTI 7362589).", "The isomer shift is against CaSnO₃ or SnO₂, from the density at the nucleus by a straight line that is fitted to the measured shifts of 27 sites. How well it ranks similar crystals hasn't been tested.", "Spin–orbit coupling is left out, which can move the gradients at and beside Ir and Sn. In our tests it moved some heavy elements' by next to nothing, and Bi's in Bi₂Se₃ by over half.", "The gradients are those of the magnetic state, whose order, uneven filling of the orbitals or slight distortion can give a site a gradient or an asymmetry that the structure's symmetry forbids.", "The remaining notes are on the crystal's structure and ground state.", "The magnetic orders were compared without spin–orbit coupling, which is strong on Ir, and can change which is lowest."], "caution": "The crystal's structure or ground state is in some doubt; see the notes after the results.", "values": {"sites": {"Sn1": {"isomer_shift_mm_per_s": 1.18, "quadrupole_splitting_mm_per_s": -0.74, "Vzz_1e21_V_per_m2": 8.93, "asymmetry": 0, "Vzz_axis": "along c (towards a neighbouring Ir)", "contact_hyperfine_field_T": null}, "Sn2": {"isomer_shift_mm_per_s": 1.36, "quadrupole_splitting_mm_per_s": 0.6, "Vzz_1e21_V_per_m2": -7.25, "asymmetry": 0, "Vzz_axis": "along c (towards a neighbouring Ir)", "contact_hyperfine_field_T": null}}, "mean_isomer_shift_mm_per_s": 1.27}, "structure": {"cell": {"a": 4.414, "c": 21.591}, "sites": [["Ti", "3a", 0, 0, 0], ["Ti", "3a", 0, 0, 0.4929], ["Ir", "3a", 0, 0, 0.1238], ["Ir", "3a", 0, 0, 0.6197], ["Ir", "3a", 0, 0, 0.8697], ["Sn", "3a", 0, 0, 0.2532], ["Sn", "3a", 0, 0, 0.742]], "relaxed_in": "r²SCAN", "starting_structure": "a guess, made by putting other elements into another crystal's structure, and relaxing or resizing it with learned potentials"}, "ground_state": {"method": "r²SCAN", "program": "dft", "energy_above_hull_meV_per_atom": 44, "magnetic_order": "ferromagnetic"}, "notes_on_the_results": {"notes": ["At Sn1 the calculation gives a contact hyperfine field of +6.1 T, counted as positive along the crystal's net spin moment.", "At Sn2 the calculation gives a contact hyperfine field of +12.6 T, counted as positive along the crystal's net spin moment.", "By Löwdin's projections, Sn1's valence shell holds 1.35 s and 3.04 p electrons, of which the p orbital along the axis of Vzz holds 0.96 electrons, and the two across it 1.04 each on average; Sn2's valence shell holds 1.40 s and 3.02 p electrons, of which the p orbital along the axis of Vzz holds 1.04 electrons, and the two across it 0.99 each on average. These counts move charge from anions to cations, so they compare only between sites with like neighbours, and to about 0.03 electron. In our tests an imbalance of under 0.2 electron followed the gradient poorly. In a few test crystals an s electron was worth about +3.6 mm/s of shift, and a p electron −0.4.", "The remaining notes are on the crystal's structure and ground state.", "DFT often gives a metal weak moments that the real one lacks, so this one's may not be real."]}, "run_times": {"this_property": ["r²SCAN single point with electric field gradients, 2 runs (7 atoms, spin-polarised): 55 s (1,728 k-points) and 1.7 min (4,000 k-points) on 16 vCPUs (AMD EPYC).", "r²SCAN single point (7 atoms, 864 k-points, spin-polarised): 1.9 min on 4 vCPUs (AMD EPYC).", "Together these used 50 vCPU-minutes."]}}